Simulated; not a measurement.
{"formula": "Ru2Rh3Pt4", "space_group": "C2/m", "property": "optical response and colour of a metal", "method": {"name": "r²SCAN", "program": "dft", "known_error": "In our tests on 21 metals, its reflectance near 633 nm missed the measured one by 4 percentage points in the median, but by 19 to 28 in copper, TiN and AuAl₂, and in an earlier test by 38 in VN."}, "notes": ["The spectrum is that of independent particles, without local fields or spin–orbit coupling. The free electrons' damping isn't calculated, but taken as 0.1 eV. The transitions between bands are smeared by 0.1 eV, and their lifetimes, which would smooth peaks and dips, are left out.", "A reflectance is a flat surface's at normal incidence, and the colour is that of its mirror reflection in daylight. They and ε are means over polarisations. The film is free-standing and has that mean ε, and the sunlight is AM1.5G. The sphere is far smaller than the wavelength, and a value for a range is a mean over photon energy.", "The lowest plasmon is taken as the first energy at which ε₁ rises through zero with an ε₂ under 2, or under 5 if that zero is sharp."], "structure": {"cell": {"a": 11.551, "b": 3.838, "c": 6.143, "beta": 108.28}, "sites": [["Ru", "4i", 0.3281, 0, 0.0036], ["Rh", "2a", 0, 0, 0], ["Rh", "4i", 0.1136, 0, 0.6792], ["Pt", "4i", 0.2212, 0, 0.325], ["Pt", "4i", 0.448, 0, 0.6759]], "relaxed_in": "r²SCAN", "starting_structure": "a calculated one from the Alexandria database"}, "values": {"unscreened_plasma_energy_of_free_electrons_eV": 5.41, "least_unscreened_plasma_energy_over_polarisations_eV": 4.97, "polarisation_of_plasmon_and_onset": "in the direction in which the crystal conducts best", "lowest_plasmon_eV": null, "interband_onset_eV": null, "reflectance_percent": {"450 nm": 75, "550 nm": 79, "633 nm": 79, "650 nm": 79}, "permittivity_at_633_nm": {"ε1": -30, "ε2": 34}, "interband_ε2": {"0.5 eV": 294, "0.75 eV": 157, "1 eV": 91, "1.25 eV": 61, "1.5 eV": 47, "2 eV": 33, "3 eV": 16, "5 eV": 4.5}, "plasmonic_quality_−ε1/ε2_at_633_nm": 0.9, "colour_CIELAB": {"L*": 91, "a*": -1, "b*": 2, "C*": 2}, "sunlight_absorbed_by_an_opaque_piece_percent": 18, "daylight_through_a_10_nm_film_percent": 10, "width_of_hyperbolic_range_eV": 0.0, "absorption_of_a_small_sphere_in_water_um2_per_um3": {"400 to 700 nm": 7.1, "700 to 1350 nm": 1.5}, "mean_interband_ε2_from_800_to_2500_nm": 114}, "ground_state": {"method": "r²SCAN", "program": "dft", "energy_above_hull_meV_per_atom": 11, "magnetic_order": "none"}, "notes_on_the_results": {"notes": ["The free electrons' plasma energy is 5.41 eV (5.6 at 22° from a, 5.6 along b and 5.0 at 40° from c). The plasmon is given for light polarised in the direction in which the crystal conducts best. That polarisation's ε₁ first rises through zero at 8.67 eV, but with an ε₂ of 2.6 that is too damped to count as a plasmon. With such a loss a zero counts only if its width is under a fifth of its energy, and this one's width is 4.67 eV. That polarisation has no plasmon up to 24 eV.", "For light polarised in the direction in which the crystal conducts best, the ε₂ of the transitions between bands is already over 1 at 0.3 eV, the lowest energy that is looked at, so no onset is given.", "The absorption of a small sphere of it in water has no strong, clear peak between 0.5 and 5 eV, but rises to 87 μm² per μm³ by 5 eV. The sphere's plasmon needs ε₁ near −3.5 and a small ε₂."]}, "run_times": {"this_property": ["r²SCAN single point with independent-particle optics (9 atoms, 525 k-points, 166 bands, k·p interpolation between the k-points): 3.7 min on 4 vCPUs (AMD EPYC)."]}}